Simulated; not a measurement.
{"title": "SiH₃Cl(g) → SiH₂Cl* + H*, at the two atoms of one dimer (bare Ge and bare Sn) on otherwise H-covered Ge(001)-2×1", "sort": "dissociative adsorption", "process": "epitaxy on Ge from the vapour, or its doping, pretreatment or contamination", "equation": "SiH₃Cl(g) → SiH₂Cl* + H*", "surface": "H-covered Ge(001)-2×1: rows of dimers, eight to a cell. Each dangling bond bears H, except at the reacting site. The site is the two atoms of one dimer (Ge and Sn), which are bare. What it costs to uncover a site isn't counted. In the equation, * marks a group on the surface.", "molecules": ["chlorosilane"], "series": [{"series": "dissociative adsorption, as the site's atoms change (reaction: SiH₃Cl(g) → SiH₂Cl* + H*; crystal: Ge; face: (001)-2×1; cover of the other sites: H; site: the two atoms of one dimer)", "what_changes": "the site's atoms", "here": "at the two atoms of one dimer (bare Ge and bare Sn)"}, {"series": "dissociative adsorption, as the reaction changes (crystal: Ge; face: (001)-2×1; cover of the other sites: H; at the two atoms of one dimer (bare Ge and bare Sn))", "what_changes": "the reaction", "here": "SiH₃Cl(g) → SiH₂Cl* + H*"}, {"series": "dissociative adsorption, as the cover of the other sites changes (reaction: SiH₃Cl(g) → SiH₂Cl* + H*; crystal: Ge; face: (001)-2×1; at the two atoms of one dimer (bare Ge and bare Sn))", "what_changes": "the cover of the other sites", "here": "H"}], "method": {"slab": "The slab has 7 atomic layers, and was built at the bulk's r²SCAN+rVV10 lattice constants. Its lowest two layers are held, as is the underside's ending of H. The top's reconstruction and cover were chosen, and weren't tested against others. For this record DFT relaxed all but the 64 held atoms of the slab's 158 (SnGe₁₁₁H₄₆), in a periodic cell of 16.00 by 16.00 Å at 90° (2.56 nm²) that is 27.5 Å high.", "dft": "Plane-wave PAW DFT in our DFT code, with a cutoff of 510 eV (around which the plane waves fade out), the single k-point (0.25, 0.25), Gaussian smearing of 0.02 eV and a dipole correction. Each gas is one molecule in a box, at the same cutoff. Structures were converged on r²SCAN+rVV10's own forces, to 0.03 eV/Å unless a doubt says otherwise, by our optimiser, in which a learned potential only chooses the next point. Each energy is then a single point with a search for lower electronic states, magnetic ones included. The values in HSE06-D3(BJ), rev-vdW-DF2 and RPBE are such single points on r²SCAN+rVV10's structures, and not those methods' own minima or saddles. RPBE has no dispersion term, so can put a state that dispersion binds, as it does a large adsorbed molecule, far too high.", "search": "Paths were searched with the potential PET-MAD (PET-MAD-S 1.6, learned from r²SCAN without spin), with D3(BJ) added. From 2 choices of reacting atoms it relaxed 125 poses with the bonds half made, tried to climb from 21 of them to saddles, and drove the bonds from 10 other starts, and found 13 paths, repeats included. The choices were of these sorts: SiH₂Cl goes to the Ge atom and H to the Sn atom; SiH₂Cl goes to the Sn atom and H to the Ge atom. 3 of the lowest paths were then tried in DFT. The record gives one that runs downhill from the gas if there is one, and otherwise the lowest, preferring those without side reactions. Each saddle has a negative curvature in DFT, and was followed down on both sides. A lower path, or another reaction altogether, may exist. Any barrier between the gas and the path's start wasn't searched for in DFT.", "clusters": "A value “on a cluster” is the slab's in HSE06-D3(BJ), plus the named method's less HSE06-D3(BJ)'s on H15ClGe8SiSn, which is cut from each structure around the reacting atoms, with H on its 12 cut bonds. A gas is its own cluster. Those runs are our DFT code's, all-electron and scalar-relativistic, with the functionals in x2c-TZVPPall with added diffuse functions, and with no counterpoise correction. Whatever the cluster leaves out, such as most of a molecule's binding by dispersion, stays the hybrid's. As a test of the cut, the change from r²SCAN+rVV10 to HSE06-D3(BJ) in the barrier differs by 0.08 eV between cluster and slab, or 10% of that value.", "zero_point_terms": "They are harmonic, from the vibrations of 11 atoms at and around the reacting bonds, with all the others held. Each is for r²SCAN+rVV10's own states, and needn't suit a method whose value is between others.", "warnings": "The optimiser's points go through the program's interface for dynamics, which can warn of a trajectory's energy whenever the search jumps to an unrelated structure. A real change of electronic state at a given structure shows against its single point, and is then listed as a doubt."}, "known_errors": ["This sort of step missed our check against measurements. Against 3 measured activation energies of hydrides' and HCl's sticking on Si(001) and Ge(001), with zero-point terms added and the lowest of our mechanisms for each, r²SCAN+rVV10 was off by 0.33 eV on average (98% of their mean size), and too low in each. On the same structures the error was 0.26 eV (77%) in HSE06-D3(BJ), 0.21 eV (62%) in rev-vdW-DF2, 0.19 eV (57%) in RPBE. An apparent activation energy of sticking is only a rough measure of the saddle's energy from the gas.", "In 94 random steps of this kind, a second search with two to four times the tries found a path more than 0.1 eV lower, or one with no barrier, in 6, where barriers averaged 1.0 eV. Six slower ones hadn't ended, and neither search can find a mechanism that wasn't among its routes.", "On our structures, mostly of non-metals, VASP's single points repeated 133 of r²SCAN+rVV10's barriers to 0.008 eV on average (1% of their mean size), and 159 reaction energies to 0.012 eV (1%). A finer k-mesh moved such values by under 0.01 eV on average (under 1%), and by 0.17 eV at most.", "Energies are electronic ones, extrapolated to no smearing, with no zero-point, thermal or entropy terms and no spin–orbit coupling. They hold for this slab and coverage, and the slab's size wasn't varied for this case."], "reacting_bonds": {"site_and_mechanism": "SiH₂Cl goes to the Ge atom and H to the Sn atom", "bonds_to_form": ["Si159–Ge11", "H161–Sn12"], "bonds_to_break": ["Si159–H161"]}, "outcome": "One saddle was found on the path.", "values": [{"quantity": "barrier"}, {"quantity": "saddle's energy from the gas"}, {"quantity": "reverse barrier"}, {"quantity": "largest rise"}, {"quantity": "adsorption energy", "definition": "The energy of the adsorbed complex less that of the reactants apart. It's negative where the gas binds, before it reacts. Only places near the reacting sites were searched.", "eV": {"r²SCAN+rVV10": -0.45, "HSE06-D3(BJ)": -0.59, "rev-vdW-DF2": -0.42, "RPBE": 0.17, "ωB97M-V on a cluster": -0.6}, "agreement": "The slab's 3 methods with dispersion agree on the sign, and span 0.17 eV, or 38% of r²SCAN+rVV10's value. RPBE, without dispersion, has the opposite sign to r²SCAN+rVV10.", "zero_point_term_to_add_eV": {"r²SCAN+rVV10": 0.03}}, {"quantity": "reaction energy", "definition": "The energy of the path's end less that of the reactants apart. It's negative where the step releases energy. The product is the minimum in which this path ends, and may not be the lowest.", "eV": {"r²SCAN+rVV10": -1.39, "HSE06-D3(BJ)": -1.52, "rev-vdW-DF2": -0.99, "RPBE": -0.57, "ωB97M-V on a cluster": -1.52}, "agreement": "The slab's 3 methods with dispersion agree on the sign, and span 0.53 eV, or 38% of r²SCAN+rVV10's value. RPBE, without dispersion, has the same sign as r²SCAN+rVV10.", "zero_point_term_to_add_eV": {"r²SCAN+rVV10": -0.01}}], "states": {"about": "All of these are r²SCAN+rVV10's, unless a key names another method. An atom's number is its place in the cell, and a bonded neighbour is any atom within about 1.3 times the sum of the covalent radii, which at a saddle can be a mere contact. Energies count from the surface before the step, with any arriving gas far away. An imaginary wavenumber is from DFT's curvature along a direction that the optimiser's model gave, so its size is a lower limit. Stiff vibrations are the harmonic ones above 1300 cm⁻¹, of the atoms around the reacting bonds alone. Bader's charges are left out where their basins were doubtful, and on a slab with covalent bonds between like atoms, where their signs can mislead. Löwdin's are on another scale, and are too positive by the electrons that their orbitals miss, as their mean shows. A slab's gap and edges are those of the whole thin slab at its k-points, surface states and underside included, so they aren't the material's own. Those points omit Γ, so they can overstate even the slab's gap, and serve only to compare states. Where a molecule has no bound empty level, its LUMO is a state of its box. The dipole is the whole cell's, and is positive where its positive end is on top.", "in_order": [{"state": "the surface before the step", "is": "a minimum", "bonded_neighbours_Å": {"Ge11": "Ge23 2.43, Ge27 2.43, Sn12 2.73", "Sn12": "Ge28 2.71, Ge24 2.71, Ge11 2.73"}, "loewdin_charges_e": {"Ge11": 0.16, "Sn12": 0.08, "mean of all atoms": 0.03}, "gap_eV": {"r²SCAN+rVV10": 1.05, "HSE06-D3(BJ)": 1.43}, "band_edges_from_the_vacuum_eV": {"r²SCAN+rVV10": {"highest_filled": -5.06, "lowest_empty": -4.02}, "HSE06-D3(BJ)": {"highest_filled": -5.22, "lowest_empty": -3.79}}, "dipole_e_Å": 0.17}, {"state": "the arriving gas", "is": "a molecule of SiH₃Cl", "lengths_Å": {"Si159–H161": 1.48}, "stiff_vibrations_per_cm": [2246, 2255, 2256], "bonded_neighbours_Å": {"Si159": "H162 1.48, H161 1.48, H163 1.48, Cl160 2.05", "H161": "Si159 1.48"}, "loewdin_charges_e": {"Si159": 0.8, "H161": -0.08, "mean of all atoms": 0.06}, "homo_lumo_gap_eV": {"r²SCAN+rVV10": 7.31, "HSE06-D3(BJ)": 7.88}}, {"state": "the adsorbed complex", "is": "a minimum off the path, the lowest that was found with the gas whole, which may lie at another site", "energy_eV": -0.45, "lengths_Å": {"Si159–H161": 1.47, "Cl160–Ge11": 2.9, "Cl160–Ge23": 3.83}, "stiff_vibrations_per_cm": [2246, 2268, 2274], "bonded_neighbours_Å": {"Ge11": "Ge23 2.44, Ge27 2.44, Sn12 2.76", "Ge23": "Ge11 2.44, Ge7 2.45, Ge39 2.47, Ge38 2.47", "Si159": "H161 1.47, H163 1.48, H162 1.48, Cl160 2.09", "Cl160": "Si159 2.09", "H161": "Si159 1.47"}, "loewdin_charges_e": {"Ge11": 0.15, "Ge23": -0.01, "Si159": 0.77, "Cl160": -0.18, "H161": -0.06, "mean of all atoms": 0.03}, "gap_eV": {"r²SCAN+rVV10": 1.36, "HSE06-D3(BJ)": 1.75}, "dipole_e_Å": 0.39}, {"state": "the path's start", "is": "a minimum", "energy_eV": -0.26, "lengths_Å": {"Si159–Ge11": 3.83, "H161–Sn12": 2.41, "Si159–H161": 1.51}}, {"state": "the saddle", "is": "a saddle", "energy_eV": 0.36, "lengths_Å": {"Si159–Ge11": 2.66, "H161–Sn12": 1.94, "Si159–H161": 1.7}, "angles_deg": {"H161–Si159–Ge11": 79, "Si159–H161–Sn12": 128}, "imaginary_wavenumber_per_cm": 144, "stiff_vibrations_per_cm": [1314, 2183, 2223], "bonded_neighbours_Å": {"Ge11": "Ge27 2.46, Ge23 2.47, Sn12 2.65, Si159 2.66", "Sn12": "H161 1.94, Ge28 2.60, Ge24 2.60, Ge11 2.65", "Si159": "H162 1.48, H163 1.48, H161 1.70, Cl160 2.12, Ge11 2.66", "H161": "Si159 1.70, Sn12 1.94"}, "loewdin_charges_e": {"Ge11": -0.18, "Sn12": 0.41, "Si159": 0.69, "H161": -0.11, "mean of all atoms": 0.03}, "gap_eV": {"r²SCAN+rVV10": 1.45, "HSE06-D3(BJ)": 1.81}, "dipole_e_Å": -0.26}, {"state": "the path's end", "is": "a minimum", "energy_eV": -1.39, "lengths_Å": {"Si159–Ge11": 2.37, "H161–Sn12": 1.72, "Si159–H161": 4.2}, "stiff_vibrations_per_cm": [1856, 2206, 2220], "bonded_neighbours_Å": {"Ge11": "Si159 2.37, Ge23 2.45, Ge27 2.45, Sn12 2.67", "Sn12": "H161 1.72, Ge24 2.61, Ge28 2.61, Ge11 2.67", "Si159": "H162 1.48, H163 1.48, Cl160 2.07, Ge11 2.37", "H161": "Sn12 1.72"}, "loewdin_charges_e": {"Ge11": -0.12, "Sn12": 0.34, "Si159": 0.66, "H161": -0.07, "mean of all atoms": 0.03}, "gap_eV": {"r²SCAN+rVV10": 1.78, "HSE06-D3(BJ)": 2.17}, "dipole_e_Å": 0.07}]}, "structures": {"about": "Positions in Å of the reacting groups and the atoms that hold them, with the vacuum along +z. The slab is periodic in its plane, so two bonded atoms may be printed a cell apart. The minima and saddles are r²SCAN+rVV10's.", "the path's start": "Ge11 8.25 8.00 15.80; Sn12 10.89 8.01 15.20; Ge23 8.11 6.10 14.14; Ge24 11.92 5.89 14.06; Ge27 8.11 9.90 14.14; Ge28 11.93 10.12 14.07; Si159 10.82 7.13 18.50; Cl160 12.04 6.49 20.02; H161 11.73 7.69 17.44; H162 10.08 5.99 17.94; H163 9.94 8.21 18.99", "the saddle": "Ge11 8.49 8.00 15.55; Sn12 11.12 8.00 15.26; Ge23 8.08 6.04 14.12; Ge24 11.95 5.85 14.06; Ge27 8.08 9.96 14.12; Ge28 11.94 10.15 14.05; Si159 9.40 7.79 18.04; Cl160 10.69 8.18 19.69; H161 10.84 8.09 17.18; H162 9.28 6.32 18.00; H163 8.23 8.51 18.59", "the path's end": "Ge11 8.61 8.00 15.39; Sn12 11.27 8.00 15.53; Ge23 8.10 5.99 14.07; Ge24 11.91 5.93 14.07; Ge27 8.11 10.01 14.08; Ge28 11.91 10.07 14.08; Si159 7.69 8.06 17.57; Cl160 8.76 9.46 18.66; H161 11.87 7.99 17.15; H162 7.82 6.76 18.26; H163 6.27 8.48 17.58"}, "run_times": ["relaxations with the learned potential PET-MAD and D3(BJ) (158 atoms): 48 s on 8 vCPUs (AMD EPYC).", "r²SCAN+rVV10 relaxation in our DFT code, with the learned potential PET-MAD choosing the steps, 6 runs (158 to 163 atoms): 99 to 418 s each on 16 vCPUs (AMD EPYC, Intel Xeon).", "r²SCAN+rVV10 single point in our DFT code, with a search for lower electronic states, 9 runs (158 to 163 atoms): 179 to 563 s each on 16 vCPUs (AMD EPYC, Intel Xeon).", "search for the step's paths with the learned potential PET-MAD and D3(BJ) (163 atoms): 3,429 s on 16 vCPUs (AMD EPYC).", "r²SCAN+rVV10 relaxation of a molecule in our DFT code, with the learned potential PET-MAD choosing the steps (5 atoms): 15 s on 8 vCPUs (AMD EPYC).", "r²SCAN+rVV10 single point of a molecule in our DFT code, with a search for lower electronic states (5 atoms): 17 s on 8 vCPUs (AMD EPYC).", "r²SCAN+rVV10 search for saddles and their ends in our DFT code, with the learned potential PET-MAD choosing the steps (163 atoms): 1,900 s on 16 vCPUs (AMD EPYC).", "rev-vdW-DF2 single point of a molecule in our DFT code, with a search for lower electronic states (5 atoms): 19 s on 8 vCPUs (AMD EPYC).", "RPBE single point of a molecule in our DFT code, with a search for lower electronic states (5 atoms): 10 s on 8 vCPUs (AMD EPYC).", "HSE06-D3(BJ) single point of a molecule in our DFT code, with a search for lower electronic states (5 atoms): 18 s on 8 vCPUs (AMD EPYC).", "rev-vdW-DF2 single point in our DFT code, with a search for lower electronic states (158 atoms): 657 s on 16 vCPUs (Intel Xeon).", "RPBE single point in our DFT code, with a search for lower electronic states (158 atoms): 321 s on 16 vCPUs (Intel Xeon).", "HSE06-D3(BJ) single point in our DFT code, with a search for lower electronic states (158 atoms): 40 s on one H100.", "rev-vdW-DF2 single points on 3 structures in our DFT code, with a search for lower electronic states (163 atoms): 586 s on 16 vCPUs (AMD EPYC).", "RPBE single points on 3 structures in our DFT code, with a search for lower electronic states (163 atoms): 658 s on 16 vCPUs (AMD EPYC).", "HSE06-D3(BJ) single points on 3 structures in our DFT code, with a search for lower electronic states (163 atoms): 134 s on one H100.", "r²SCAN+rVV10 force constants by finite differences in our DFT code, 4 runs (158 to 163 atoms): 1,089 to 6,495 s each on 16 vCPUs (AMD EPYC, AMD EPYC 9755, Intel Xeon).", "r²SCAN+rVV10 force constants by finite differences in our DFT code (5 atoms): 81 s on 8 vCPUs (AMD EPYC).", "single points of a molecule or a capped cluster in HSE06-D3(BJ), ωB97M-V, r²SCAN+rVV10, in a triple-zeta basis, in our DFT code, 2 runs (5 to 21 atoms): 8 to 44 s each on 8 vCPUs (AMD EPYC, AMD EPYC 9755).", "single points of a molecule or a capped cluster in HSE06-D3(BJ), ωB97M-V, r²SCAN+rVV10, in a triple-zeta basis, in our DFT code, 3 runs (26 atoms): 38 to 109 s each on 16 vCPUs (AMD EPYC, Intel Xeon)."]}